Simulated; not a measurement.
{"formula": "Si3C", "space_group": "P-4m2", "property": "orbital make-up of the electronic states", "method": {"name": "r²SCAN, with Löwdin's projections of the states", "program": "our DFT code", "known_error": "In our tests on 61 crystals, our DFT code and VASP agreed within 0.05 eV on a centre and 1 point on a share nine times in ten, but another choice of orbitals often changes a share by 10 to 60% of itself, and typically moves a centre by 0.1 eV, or by 0.3 for an early metal's d and 0.7 for a metal's p."}, "notes": ["Our DFT code projects the states on free atoms' orbitals, made orthogonal by Löwdin's method, and our own script averages over energy, so counts and shares are approximate.", "A shell's centre is the mean energy of the middle 80% of its filled states, over all its element's atoms, and its marks are the means around their 10% and 90% points. Its count includes its share of the bonds, so a formally empty shell has one too.", "Energies are from the Fermi level, and states are counted down to −17 eV. A shell may have gaps between its marks, so its centre is a mean and needn't be a level. Weight in a distant band can pull a mark far out, and the centre too.", "Densities of states are of both spins, and are converged to about 5%, except beside narrow peaks and in dips. Those at the Fermi level are averaged over about 0.1 eV, so beside a steep edge they take in its tail.", "The rest of the states lies in shells that aren't named, such as most elements' outer s, or in no orbital, as between the atoms."], "values": {"filled_shells": {"Si 3p": {"electrons_per_atom": 2.6, "centre_eV": -4.85, "lower_mark_eV": null, "upper_mark_eV": -1.2}, "C 2p": {"electrons_per_atom": 3.6, "centre_eV": -5.13, "lower_mark_eV": -9.1, "upper_mark_eV": -2.3}}, "states_at_the_fermi_level_per_eV_per_atom": 0.073, "mean_states_per_eV_per_atom_in_ranges_from_the_fermi_level": {"−1.5 to 0 eV": 0.2, "−0.3 to 0 eV": 0.11, "0 to 0.3 eV": 0.05, "0 to 1.5 eV": 0.14}, "shares_at_the_fermi_level_percent": {"Si 3p": 72, "C 2p": 11, "the rest": 17}, "states_at_the_fermi_level_per_eV_per_atom_of_its_element": {"Si 3p": 0.07, "C 2p": 0.031}}, "structure": {"cell": {"a": 3.429, "c": 5}, "sites": [["Si", "1a", 0, 0, 0], ["Si", "2g", 0, 0.5, 0.297], ["C", "1c", 0.5, 0.5, 0.5]], "relaxed_in": "r²SCAN", "starting_structure": "an ordered model of a disordered alloy, made by putting other elements into a structure from the Materials Project or the Crystallography Open Database and relaxing it with the learned potential PET-OMat"}, "ground_state": {"method": "r²SCAN", "program": "our DFT code", "energy_above_hull_meV_per_atom": 412, "magnetic_order": "none"}, "notes_on_the_results": {"notes": ["Part of Si 3p lies far down, among the s bands, which pull its lower mark down to −11.2 eV, so that isn't given as a value.", "Within 1.5 eV of the Fermi level the density of states, per eV and atom and averaged over about 0.1 eV, is highest (0.33) at the upper end of that range. Within 1.5 eV of the Fermi level it is lowest (0.047) at +0.25 eV."]}, "run_times": {"this_property": ["Our DFT code, r²SCAN single point with density of states (4 atoms, 700 k-points, 4,693-point k-mesh for the density of states): 12 s on 4 vCPUs (AMD EPYC)."]}}